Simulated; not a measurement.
{"formula": "BaSrZn2Bi4", "space_group": "I4mm", "property": "plasma frequency and Fermi velocity", "method": {"name": "r²SCAN+rVV10", "program": "The DFT code and BoltzTraP2 26.3.1", "known_error": "In our tests on 28 metals, its plasma frequencies missed the measured ones by 13% in the median and were mostly too high, most of all in the magnets Fe and FeSn, at 1.7 and 2.6 times the measured."}, "caution": "Some of these results are doubtful; see the notes after them.", "values": {"plasma_frequency_eV": null, "rms_fermi_velocity_1e5_m_per_s": null, "resistivity_times_mean_free_path_1e-16_ohm_m2": null}, "structure": {"cell": {"a": 4.571, "c": 23.283}, "sites": [["Ba", "2a", 0, 0, 0], ["Sr", "2a", 0, 0, 0.2386], ["Zn", "4b", 0, 0.5, 0.3655], ["Bi", "2a", 0, 0, 0.4375], ["Bi", "2a", 0, 0, 0.7922], ["Bi", "4b", 0, 0.5, 0.1231]], "relaxed_in": "r²SCAN+rVV10", "starting_structure": "a calculated one from the Open Quantum Materials Database"}, "ground_state": {"method": "r²SCAN+rVV10", "program": "dft", "energy_above_hull_meV_per_atom": 13, "magnetic_order": "none"}, "notes_on_the_results": {"notes": ["The sums over the Fermi surface are at 300 K, without spin–orbit coupling. The plasma frequency is Drude's, unscreened. All electrons are taken to have one mean free path λ, which isn't calculated. Correlations that make electrons heavier are left out. The figures below failed a check, so they are only a guide, and aren't given as values.", "The plasma frequency is 4.27 eV in the ab plane and 0.75 along c, with a root mean square of 3.51. The root-mean-square velocity is 9.31 × 10⁵ m/s. On their own k-mesh, these sums have 0.17 states per eV and atom at the Fermi level.", "The resistivity times λ is 33.5 × 10⁻¹⁶ Ω m² in the ab plane and 293 along c, with a harmonic mean of 47.5.", "These figures aren't settled: between the two densest k-meshes that were used, the lowest, the middle and the highest plasma frequency differ by 0.14, 0.78 and 0.78 eV, and their root mean square by 18%.", "These figures fail our check of the slopes at some points, where the interpolated ones are about 7% too shallow.", "The remaining notes are on the crystal's structure and ground state.", "The ground state's bands, in r²SCAN+rVV10, touch or overlap only slightly, and that functional can close a real gap.", "Spin–orbit coupling takes the ground state's density of states at the Fermi level from 0.15 to 0.18 per eV per atom."]}, "run_times": {"this_property": ["r²SCAN+rVV10 single point with band energies (8 atoms, 243 k-points, bands at 40 k-points): 24 s on 4 vCPUs (AMD EPYC).", "r²SCAN+rVV10 single point with band energies, 17 runs (8 atoms, 243 k-points): from 11 s (bands at 87 k-points) to 2.0 min (bands at 2,352 k-points) on 16 vCPUs (AMD EPYC), summing to 14 min.", "BoltzTraP2, band interpolation and Boltzmann transport, 5 runs (8 atoms, 4 bands): from 4 s (40 irreducible k-points) to 16 s (1,419 irreducible k-points) on 4 vCPUs (Intel Xeon), summing to 40 s.", "BoltzTraP2, band interpolation and Boltzmann transport, 2 runs (8 atoms, 4 bands): 57 s (3,675 irreducible k-points) and 12 min (11,760 irreducible k-points) on 32 vCPUs.", "Together these used 11 vCPU-hours."]}}